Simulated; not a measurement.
{"formula": "GeV4Se4S4", "space_group": "F-43m", "property": "relaxed structure and formation energy", "method": {"name": "r²SCAN", "program": "dft", "known_error": "On magnetic metals in our tests, it missed measured formation enthalpies by 0.08 eV per atom and volumes by 2% on average. Its competing phases and elements may have used any of our builds. Put on one zero, their energies agreed within 0.13 meV per atom in nine of ten, but about one magnetic run in fifty ended in another state."}, "notes": ["A learned potential took the relaxation's first steps, and DFT finished it. No distortion of lower symmetry was looked for, except any that an order of spins or orbitals brings, so the crystal may be unstable against one.", "The hull is built from a list of measured and predicted phases of these elements, in the same method. Most of those were relaxed by a learned potential and then loosely by DFT, which in a few left the potential's cell as it was.", "In our tests the cohesive energies of 22 transition metals missed by 0.4 eV per atom on average, and a compound carries its elements' errors in proportion.", "The states at the Fermi level are averaged over about 0.1 eV.", "Our list of phases has no other structure of this formula, so none was compared.", "Without a U, r²SCAN can turn an insulating sulfide or selenide with moments into a metal, as r²SCAN did GaV₄S₈ in our tests, though most such metals had no gap in HSE06 either.", "r²SCAN can give a metal moments that are too large, or that the real one lacks, and can choose the wrong order."], "values": {"formation_energy_eV_per_atom": -0.898, "energy_above_hull_meV_per_atom": 74, "cohesive_energy_eV_per_atom": 4.32, "band_gap_eV": 0.0, "states_at_fermi_level_per_eV_per_atom": 0.39, "unenhanced_sommerfeld_coefficient_mJ_per_K2_per_mol_of_atoms": 0.92, "density_g_per_cm3": 4.72, "volume_Å3_per_atom": 19.52, "magnetic_order": "ferromagnetic", "kind_of_order_is_decided_in_this_method": true, "net_moment_μB_per_formula_unit": 7.15, "dimensions_of_bonding": 3, "is_polar": false, "nearest_neighbours_Å": {"Ge–S": 2.38, "V–Se": 2.45}, "neighbours": {"Ge": "4 S at 2.38 Å [GeS₄ tetrahedron]", "V": "3 Se at 2.45 Å, 3 S at 2.53 Å and 3 V at 3.22 Å [VSe₃S₃ octahedron, angles 79 to 97°]", "Se": "3 V at 2.45 Å", "S": "1 Ge at 2.38 Å and 3 V at 2.53 Å"}, "lowest_mixture_of_other_formulas": [{"formula": "V3S4", "space_group": "C2/m", "share_of_atoms": 0.538, "formation_energy_eV_per_atom": -1.304, "structure_is_from": "the Materials Project"}, {"formula": "GeSe2", "space_group": "P2_1/c", "share_of_atoms": 0.231, "formation_energy_eV_per_atom": -0.317, "structure_is_from": "the Materials Project"}, {"formula": "V5Se8", "space_group": "C2/m", "share_of_atoms": 0.172, "formation_energy_eV_per_atom": -0.98, "structure_is_from": "the Materials Project"}, {"formula": "V2Se9", "space_group": "C2/c", "share_of_atoms": 0.058, "formation_energy_eV_per_atom": -0.478, "structure_is_from": "the Materials Project"}], "energy_above_that_mixture_meV_per_atom": 74}, "structure": {"cell": {"a": 10.05}, "sites": [["Ge", "4a", 0, 0, 0], ["V", "16e", 0.3866, 0.3866, 0.3866], ["Se", "16e", 0.6295, 0.6295, 0.6295], ["S", "16e", 0.1368, 0.1368, 0.1368]], "relaxed_in": "r²SCAN", "before_relaxation": {"source": "a calculated one from the Open Quantum Materials Database", "space_group": "F-43m", "cell": {"a": 9.893}, "sites": [["Ge", "4a", 0, 0, 0], ["V", "16e", 0.3926, 0.3926, 0.3926], ["Se", "16e", 0.6339, 0.6339, 0.6339], ["S", "16e", 0.1386, 0.1386, 0.1386]]}}, "notes_on_the_results": {"notes": ["Through its 4 S, Ge shares corners with 12 V. Through its 3 Se and 3 S, V shares edges with 6 V, and corners with 3 Ge.", "The formation energy is relative to diamond Ge, bcc V, trigonal Se and orthorhombic S₈.", "A distortion to a lower symmetry strains the crystal by up to 0.8% and shifts atoms by up to 0.06 Å, which is averaged out in the structure that is given. Before that averaging, V has 3 Se (2 at 2.43 and 1 at 2.50 Å)."]}, "run_times": {"relaxation_and_ground_state": ["The learned potential PET-OMat, first guess at the structure, which DFT may not use (13 atoms): 11 s on 4 vCPUs (AMD EPYC).", "r²SCAN single point, 15 runs (13 atoms): from 8 s (4×4×4 k-mesh, spin-polarised, light settings) to 31 s (6×6×6 k-mesh, spin-polarised, light settings) on 4 vCPUs, summing to 4.6 min.", "r²SCAN single point, 13 runs (spin-polarised): from 12 s (13 atoms, 6×6×6 k-mesh, light settings) to 75 s (13 atoms, 432 k-points) on 16 vCPUs, summing to 4.9 min.", "r²SCAN relaxation, 8 runs (spin-polarised): from 18 s to 46 s (both of those: 13 atoms, 7×7×7 k-mesh, 2 steps) on 16 vCPUs, summing to 4.0 min.", "r²SCAN single point with band energies, 2 runs (13 atoms, 7×7×7 k-mesh, spin-polarised): 22 s (bands at 26 k-points) and 31 s (bands at 90 k-points) on 16 vCPUs.", "Together these used 2.9 vCPU-hours."]}}